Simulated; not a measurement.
{"formula": "Na2CaBiH", "space_group": "P4/mmm", "property": "orbital make-up of the electronic states", "method": {"name": "r²SCAN, with Löwdin's projections of the states", "program": "our DFT code", "known_error": "In our tests on 61 crystals, our DFT code and VASP agreed within 0.05 eV on a centre and 1 point on a share nine times in ten, but another choice of orbitals often changes a share by 10 to 60% of itself, and typically moves a centre by 0.1 eV, or by 0.3 for an early metal's d and 0.7 for a metal's p."}, "notes": ["Our DFT code projects the states on free atoms' orbitals, made orthogonal by Löwdin's method, and our own script averages over energy, so counts and shares are approximate.", "A shell's centre is the mean energy of the middle 80% of its filled states, over all its element's atoms, and its marks are the means around their 10% and 90% points. Its count includes its share of the bonds, so a formally empty shell has one too.", "Energies are from the valence-band top, and states are counted down to −12 eV, or −17 for Bi 6s and Bi 6p. A shell may have gaps between its marks, so its centre is a mean and needn't be a level. Weight in a distant band can pull a mark far out, and the centre too.", "The shares of the highest filled and the lowest empty state are means over any states that are degenerate with them. Those within 0.3 eV can differ, since a flatter band nearby can outweigh that state.", "The rest of the states lies in shells that aren't named, such as most elements' outer s, or in no orbital, as between the atoms. Most metals' empty p shells aren't projected on, so their neighbours' counts and shares take in part of that weight.", "The empty d shell of Ca is projected on for the shares, and not for the counts.", "The d shell of Ca is wide enough to take in part of the neighbours' states, so its weight in the filled states can be too high.", "These states are calculated without spin–orbit coupling, which would split Bi 6p, and could mix or swap the make-up of the band edges.", "The remaining notes are on the crystal's structure and ground state.", "Without spin–orbit coupling, the gap in r²SCAN of a compound of Pb, Bi or Po can be far wider than the real one, as it is in PbTe and Bi₂Te₃.", "With spin–orbit coupling a gap in r²SCAN is usually too narrow, so it needn't be nearer the real one than the gap without."], "values": {"filled_shells": {"Bi 6s": {"electrons_per_atom": 1.8, "centre_eV": -10.02, "lower_mark_eV": -10.2, "upper_mark_eV": -9.4}, "Bi 6p": {"electrons_per_atom": 4.9, "centre_eV": -1.46, "lower_mark_eV": -2.3, "upper_mark_eV": -0.6}, "H 1s": {"electrons_per_atom": 1.6, "centre_eV": -4.21, "lower_mark_eV": -4.7, "upper_mark_eV": -2.0}}, "shares_within_0.3_eV_of_the_valence_band_top_percent": {"Bi 6p": 92, "Ca 3d": 5, "the rest": 3}, "shares_within_0.3_eV_of_the_conduction_band_bottom_percent": {"Ca 3d": 61, "Bi 6p": 2, "the rest": 37}, "shares_of_the_highest_filled_state_percent": {"Bi 6p": 98, "the rest": 2}, "shares_of_the_lowest_empty_state_percent": {"Ca 3d": 61, "the rest": 39}}, "structure": {"cell": {"a": 4.712, "c": 5.072}, "sites": [["Na", "2e", 0, 0.5, 0.5], ["Ca", "1a", 0, 0, 0], ["Bi", "1c", 0.5, 0.5, 0], ["H", "1b", 0, 0, 0.5]], "relaxed_in": "r²SCAN", "starting_structure": "a calculated one from the Alexandria database"}, "ground_state": {"method": "r²SCAN", "program": "our DFT code", "energy_above_hull_meV_per_atom": 23, "magnetic_order": "none"}, "run_times": {"this_property": ["Our DFT code, r²SCAN single point with density of states, 2 runs (5 atoms, 6×6×6 k-mesh, 1,584-point k-mesh for the density of states): 7 to 8 s each on 4 vCPUs (AMD EPYC).", "Of these, the runs added for the analysis of the shells (methods run: r²SCAN) used 28 vCPU-seconds.", "Of these, the runs added for the analysis of the band edges (methods run: r²SCAN) used 32 vCPU-seconds.", "A calculation may also rest on runs that weren't added for it."]}}